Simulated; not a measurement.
{"material": "amorphous SiO₂/largely crystalline HfO₂ with an oxide layer of 75% Ta and 25% Sn", "family": "dipole layers between amorphous silica and largely crystalline hafnia", "design": {"dopant": "Ta", "codopant": "Sn", "share": 25}, "added_cations_1e14_per_cm2": {"Sn": 1.81, "Ta": 5.44}, "method": "Learned potentials made this structure. NEP89 quenched the two films, and PET-MAD relaxed them, and then, with every mass set to 25 u, melted the middle of the stack at 5000 K, held it at 3200 K for 4.5 ps, cooled it to 1400 K in 9 ps and then to 100 K, and relaxed it. r²SCAN at 500 eV (PAW, Γ point, dipole correction) then relaxed it for up to 12 steps, towards 0.12 eV/Å. Atoms tagged 0 stayed where the potentials put them, and those tagged 2 moved as one body. The undoped stacks' and crystalline oxides' values were calculated beforehand in the DFT code, with the same PAW files. A threshold shift is the vacuum step of a blank, which is the same stack with a layer of HfO₂, less this stack's.", "check_against_measurements": "This method missed its check: for six elements, differences between mean shifts were 0.32 V off, where 0.25 was allowed and predicting no change gives 0.44. That supports a large change's direction, and not its size. The other quantities are unchecked. No measured shift was compared for Sn.", "limits": "There is no silicon channel, gate metal or fixed charge, and the layer was put at the interface by hand. The potentials have no explicit long-range electrostatics. PET-MAD's energies favour large dipoles more than r²SCAN's do, so it probably exaggerates differences between layers. The slab's free faces can set its gap. The melt's height is fixed by an assumed volume for each oxide, which the added thickness mostly repeats.", "note": "This is one small glass. Its step scatters from glass to glass by 0.6 to 1.2 V, depending on the layer, so only the mean of many is a prediction. A state's shares are as the DFT code divides it among the atoms, and another division would give other shares.", "zero_of_the_shifts": "The blank only adds HfO₂ to HfO₂, which should shift nothing, yet its vacuum step lies 0.26 ± 0.05 V from that of the stack with no layer, for an unknown cause. So the zero of these shifts is unsure by about that much, and those from the blank were mostly more negative than the measured ones. This layer's mean shift is negative from the blank and positive from the stack with no layer, so the calculation doesn't show which way it moves a threshold.", "threshold_shift_of_all_cells_V": {"mean": -0.155, "standard_error": 0.073, "cells": 118, "mean_from_the_stack_with_no_layer": 0.145}, "r2SCAN": {"vacuum_step_hafnia_less_silica_eV": -1.603, "slab_gap_eV": 3.784, "highest_filled_state_shares": {"Si": 0.0, "O": 0.95, "Hf": 0.05, "Sn": 0.0, "Ta": 0.0}, "lowest_empty_state_shares": {"Si": 0.02, "O": 0.5, "Hf": 0.03, "Sn": 0.24, "Ta": 0.2}, "threshold_shift_V": 0.355, "largest_force_left_eV_per_angstrom": 0.077, "dopants": {"Sn": {"effective_coordination_number": 4.44, "oxygen_bond_angstrom": 1.985, "share_of_its_oxygens_on_Si": 0.33, "share_of_its_oxygens_on_Hf": 0.33}, "Ta": {"effective_coordination_number": 5.16, "oxygen_bond_angstrom": 1.953, "share_of_its_oxygens_on_Si": 0.27, "share_of_its_oxygens_on_Hf": 0.42}}, "Si_O_Si_bridges": 41, "oxygens_on_one_Si": 15, "O_O_bonds": 0}, "structure_from_the_learned_potentials": {"cell_angstrom": [10.5, 10.5, 29.0], "elements": "Si O O O O O O Si O Si O O Si O Si Si O O O O O O O Si O Si Si Si O Si O O Si O Si O O O Si Si O O O O O O Si Si O O O O O O Si Si O O O O O Si Si O O O O Si O Si O Si Hf O O Hf O O Hf Hf Hf O O Hf O O Hf O O O O O O Hf Hf O O Hf O O O O O O O O Hf O O Hf O O Hf Hf O O Hf O O O O O O Hf O Hf O O O Hf O O O Hf Hf Hf Hf O O O O O Hf Hf O O O O O O O O O Sn O Ta Ta O Ta Ta Ta O O O O O O Ta O Sn O", "tags": "111010101010111010011001010101100011111010010110000111001101001101000001211112221112221121212212111211121112221221221211222121111212212121212222111111111111111111111111111", "positions_angstrom": [[7.202, 5.498, 11.029], [1.741, 0.064, 11.158], [2.674, 1.692, 14.843], [4.388, 4.452, 5.887], [10.248, 5.485, 12.81], [7.135, 4.186, 5.82], [10.284, 3.178, 11.306], [8.097, 5.47, 6.196], [7.187, 3.882, 10.812], [2.338, 1.19, 5.632], [6.375, 1.606, 9.579], [5.652, 2.505, 7.265], [5.328, 6.212, 8.786], [6.14, 6.374, 10.17], [0.859, 6.036, 16.801], [0.326, 8.301, 8.257], [5.481, 0.047, 14.207], [5.387, 7.601, 7.865], [7.51, 8.94, 6.798], [4.34, 10.476, 11.292], [2.144, 4.288, 10.694], [2.685, 3.723, 7.6], [7.8, 0.941, 7.389], [0.67, 3.863, 10.136], [9.202, 10.196, 5.243], [6.07, 2.727, 10.715], [0.176, 9.542, 5.574], [3.55, 5.631, 13.518], [9.549, 5.746, 5.495], [3.093, 0.993, 11.056], [4.784, 6.231, 14.387], [5.148, 8.707, 5.603], [6.307, 1.23, 8.036], [0.181, 9.492, 7.188], [1.646, 8.921, 10.973], [4.701, 3.559, 10.465], [9.447, 7.705, 8.943], [3.832, 5.806, 9.299], [9.312, 6.048, 9.02], [5.132, 10.328, 5.859], [8.298, 0.081, 13.841], [1.743, 5.409, 5.659], [5.978, 4.854, 8.101], [5.168, 2.655, 14.443], [0.517, 6.892, 7.466], [3.16, 1.669, 9.557], [3.66, 4.813, 10.59], [0.481, 6.482, 5.892], [0.49, 7.967, 5.107], [2.345, 2.781, 5.174], [3.814, 0.568, 5.314], [5.422, 8.377, 12.543], [1.36, 8.688, 9.392], [0.231, 6.373, 15.32], [2.765, 4.144, 6.029], [6.256, 7.944, 6.534], [0.132, 5.154, 9.34], [4.039, 5.552, 11.975], [8.501, 5.274, 7.771], [6.141, 1.813, 12.05], [6.557, 0.323, 5.196], [7.849, 10.387, 6.127], [4.052, 9.156, 12.215], [3.103, 4.124, 13.949], [1.267, 0.123, 5.002], [0.856, 2.674, 9.056], [5.297, 0.058, 7.485], [2.272, 2.344, 8.345], [1.971, 1.234, 7.215], [5.749, 4.013, 6.711], [7.004, 6.656, 5.916], [3.588, 2.579, 13.821], [9.842, 2.443, 23.563], [4.633, 0.875, 19.573], [4.78, 1.158, 17.004], [0.216, 5.783, 19.972], [9.797, 0.972, 19.914], [3.444, 4.192, 23.989], [2.001, 7.69, 22.468], [4.592, 5.94, 23.556], [3.075, 4.395, 18.48], [3.932, 9.076, 19.003], [4.067, 6.359, 18.812], [9.84, 5.942, 23.571], [5.842, 5.941, 21.971], [5.884, 0.69, 23.937], [0.506, 2.494, 19.745], [9.632, 4.12, 19.782], [8.692, 7.693, 23.998], [1.598, 0.578, 16.763], [8.695, 0.699, 23.998], [9.068, 8.621, 16.713], [8.693, 4.191, 23.993], [4.591, 9.438, 23.561], [10.245, 9.601, 19.992], [0.591, 9.435, 21.986], [3.84, 9.382, 16.152], [8.5, 4.143, 17.887], [8.847, 7.649, 13.772], [0.635, 4.194, 23.936], [8.296, 9.437, 19.314], [7.001, 4.201, 20.406], [1.822, 7.455, 20.384], [3.119, 9.439, 22.174], [1.581, 5.862, 18.516], [1.704, 4.571, 16.577], [6.358, 7.232, 13.757], [8.371, 2.443, 22.174], [0.635, 0.692, 23.936], [7.257, 7.692, 22.464], [1.888, 0.866, 20.291], [3.444, 7.69, 23.988], [9.842, 9.442, 23.573], [5.83, 5.772, 19.824], [8.37, 9.444, 22.187], [3.116, 5.941, 22.172], [1.141, 2.61, 16.29], [0.598, 2.441, 21.98], [2.19, 2.505, 18.314], [7.0, 0.782, 20.418], [0.59, 5.945, 21.984], [3.122, 2.439, 22.179], [5.885, 4.197, 23.936], [5.875, 2.437, 19.931], [3.444, 0.688, 23.992], [6.048, 9.671, 19.687], [10.096, 2.826, 17.613], [9.836, 5.81, 17.609], [1.838, 7.441, 16.906], [7.258, 0.693, 22.47], [4.539, 4.012, 19.796], [8.369, 5.943, 22.183], [5.884, 7.687, 23.932], [8.204, 7.752, 18.282], [7.255, 4.194, 22.464], [2.863, 0.435, 18.586], [4.59, 2.44, 23.568], [6.351, 9.212, 17.7], [5.844, 2.447, 21.986], [6.882, 2.75, 18.198], [0.634, 7.693, 23.946], [5.845, 9.436, 21.979], [2.006, 4.19, 22.463], [2.007, 0.689, 22.465], [7.096, 5.837, 12.589], [3.058, 9.499, 13.453], [6.912, 8.63, 15.191], [8.021, 2.871, 13.588], [6.956, 1.246, 15.81], [0.585, 8.193, 11.961], [3.245, 2.054, 12.313], [3.101, 8.25, 11.242], [4.471, 3.9, 17.06], [9.742, 3.61, 13.115], [6.6, 7.681, 20.167], [6.847, 1.376, 13.756], [2.599, 7.745, 18.678], [7.375, 4.056, 16.168], [5.572, 10.12, 16.106], [8.927, 9.105, 14.895], [0.402, 7.035, 13.538], [0.403, 9.187, 14.639], [7.261, 5.874, 18.359], [2.249, 6.596, 13.61], [8.61, 5.939, 10.461], [1.752, 4.185, 20.324], [1.353, 9.368, 18.734], [5.911, 2.883, 16.431], [0.158, 2.883, 14.654], [2.236, 10.089, 15.117], [9.682, 7.49, 19.711]]}, "structure_after_r2SCAN": {"cell_angstrom": [10.5, 10.5, 29.0], "elements": "Si O O O O O O Si O Si O O Si O Si Si O O O O O O O Si O Si Si Si O Si O O Si O Si O O O Si Si O O O O O O Si Si O O O O O O Si Si O O O O O Si Si O O O O Si O Si O Si Hf O O Hf O O Hf Hf Hf O O Hf O O Hf O O O O O O Hf Hf O O Hf O O O O O O O O Hf O O Hf O O Hf Hf O O Hf O O O O O O Hf O Hf O O O Hf O O O Hf Hf Hf Hf O O O O O Hf Hf O O O O O O O O O Sn O Ta Ta O Ta Ta Ta O O O O O O Ta O Sn O", "tags": "111010101010111010011001010101100011111010010110000111001101001101000001211112221112221121212212111211121112221221221211222121111212212121212222111111111111111111111111111", "positions_angstrom": [[7.167, 5.587, 11.044], [1.706, 0.179, 11.099], [2.528, 1.89, 14.764], [4.388, 4.452, 5.887], [10.134, 5.639, 12.734], [7.135, 4.186, 5.82], [10.269, 3.228, 11.303], [8.097, 5.47, 6.196], [7.172, 3.964, 10.84], [2.338, 1.19, 5.632], [6.383, 1.672, 9.568], [5.652, 2.505, 7.265], [5.312, 6.217, 8.77], [6.098, 6.413, 10.16], [0.69, 6.39, 16.739], [0.326, 8.301, 8.257], [5.378, 0.231, 14.186], [5.387, 7.601, 7.865], [7.51, 8.94, 6.798], [4.3, 10.578, 11.327], [2.122, 4.33, 10.663], [2.685, 3.723, 7.6], [7.8, 0.941, 7.389], [0.658, 3.883, 10.115], [9.202, 10.196, 5.243], [6.053, 2.815, 10.678], [0.176, 9.542, 5.574], [3.441, 5.784, 13.465], [9.549, 5.746, 5.495], [3.069, 1.091, 11.043], [4.671, 6.361, 14.358], [5.148, 8.707, 5.603], [6.307, 1.23, 8.036], [0.181, 9.492, 7.188], [1.607, 9.04, 10.944], [4.688, 3.648, 10.445], [9.442, 7.721, 8.932], [3.801, 5.85, 9.256], [9.29, 6.068, 9.016], [5.132, 10.328, 5.859], [8.195, 0.306, 13.823], [1.743, 5.409, 5.659], [5.978, 4.854, 8.101], [5.037, 2.862, 14.38], [0.517, 6.892, 7.466], [3.199, 1.724, 9.538], [3.624, 4.882, 10.562], [0.481, 6.482, 5.892], [0.49, 7.967, 5.107], [2.345, 2.781, 5.174], [3.814, 0.568, 5.314], [5.345, 8.495, 12.59], [1.365, 8.712, 9.377], [0.071, 6.686, 15.251], [2.765, 4.144, 6.029], [6.256, 7.944, 6.534], [0.098, 5.166, 9.335], [3.963, 5.658, 11.937], [8.501, 5.274, 7.771], [6.078, 1.912, 12.021], [6.557, 0.323, 5.196], [7.849, 10.387, 6.127], [3.975, 9.283, 12.268], [2.952, 4.289, 13.899], [1.267, 0.123, 5.002], [0.855, 2.671, 9.062], [5.297, 0.058, 7.485], [2.272, 2.344, 8.345], [1.971, 1.234, 7.215], [5.749, 4.013, 6.711], [7.004, 6.656, 5.916], [3.466, 2.758, 13.76], [9.578, 2.867, 23.486], [4.413, 1.294, 19.523], [4.637, 1.447, 16.949], [-0.006, 6.192, 19.881], [9.577, 1.38, 19.83], [3.18, 4.616, 23.912], [1.738, 8.115, 22.391], [4.328, 6.364, 23.478], [2.874, 4.788, 18.407], [3.737, 9.473, 18.982], [3.87, 6.749, 18.705], [9.576, 6.367, 23.494], [5.578, 6.365, 21.894], [5.62, 1.114, 23.86], [0.272, 2.901, 19.651], [9.408, 4.525, 19.704], [8.428, 8.118, 23.921], [1.449, 0.92, 16.723], [8.432, 1.123, 23.92], [8.966, 8.99, 16.697], [8.429, 4.615, 23.916], [4.327, 9.862, 23.484], [10.011, 10.008, 19.898], [0.328, 9.86, 21.909], [3.683, 9.68, 16.151], [8.299, 4.535, 17.801], [8.752, 7.859, 13.711], [0.371, 4.618, 23.859], [8.064, 9.854, 19.257], [6.776, 4.615, 20.326], [1.612, 7.833, 20.299], [2.856, 9.863, 22.097], [1.381, 6.269, 18.432], [1.546, 4.927, 16.519], [6.282, 7.352, 13.785], [8.107, 2.868, 22.097], [0.372, 1.117, 23.859], [6.993, 8.117, 22.387], [1.651, 1.271, 20.233], [3.18, 8.115, 23.911], [9.579, 9.866, 23.496], [5.617, 6.186, 19.738], [8.106, 9.869, 22.11], [2.852, 6.365, 22.095], [0.995, 2.938, 16.247], [0.334, 2.866, 21.903], [1.999, 2.885, 18.265], [6.772, 1.195, 20.35], [0.326, 6.37, 21.907], [2.859, 2.864, 22.102], [5.621, 4.622, 23.859], [5.665, 2.845, 19.854], [3.18, 1.113, 23.915], [5.82, 10.07, 19.65], [9.928, 3.216, 17.541], [9.663, 6.148, 17.517], [1.644, 7.826, 16.818], [6.994, 1.118, 22.392], [4.332, 4.422, 19.714], [8.105, 6.368, 22.106], [5.62, 8.111, 23.855], [7.948, 8.186, 18.191], [6.991, 4.618, 22.387], [2.659, 0.827, 18.55], [4.327, 2.865, 23.491], [6.174, 9.47, 17.672], [5.581, 2.871, 21.908], [6.705, 3.113, 18.133], [0.37, 8.117, 23.869], [5.581, 9.861, 21.902], [1.742, 4.615, 22.386], [1.743, 1.114, 22.388], [7.042, 5.97, 12.594], [2.965, 9.659, 13.481], [6.807, 8.809, 15.184], [7.899, 3.088, 13.572], [6.801, 1.518, 15.793], [0.485, 8.379, 11.906], [3.184, 2.192, 12.261], [3.042, 8.369, 11.285], [4.278, 4.169, 17.002], [9.614, 3.772, 13.03], [6.381, 8.084, 20.13], [6.75, 1.578, 13.746], [2.394, 8.147, 18.596], [7.176, 4.392, 16.088], [5.432, 10.389, 16.073], [8.825, 9.32, 14.842], [0.283, 7.194, 13.436], [0.276, 9.5, 14.587], [7.06, 6.27, 18.279], [2.129, 6.741, 13.531], [8.576, 6.001, 10.454], [1.522, 4.602, 20.239], [1.156, 9.755, 18.674], [5.728, 3.181, 16.366], [0.027, 3.136, 14.602], [2.086, 10.346, 15.095], [9.462, 7.896, 19.603]]}, "run_times": ["melt and quench of 2 cells with the learned potential PET-MAD, 64 runs (171 atoms): 2,475 to 5,397 s each on 4 vCPUs (AMD EPYC, Intel Xeon).", "r²SCAN relaxation, 128 runs (171 atoms): 139 to 2,448 s each on 16 vCPUs (AMD EPYC, Intel Xeon).", "HSE06 single point, 4 runs (171 atoms): 484 to 1,053 s each on 16 vCPUs (AMD EPYC, Intel Xeon)."]}